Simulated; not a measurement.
{"formula": "VRhAu", "space_group": "Cmcm", "property": "relaxed structure and formation energy", "method": {"name": "r²SCAN", "program": "dft", "known_error": "On alloys and other crystals with few anions or none in our tests, it missed measured formation enthalpies by 0.05 eV per atom and volumes by 1.5% on average. Its competing phases and elements may have used any of our builds. Put on one zero, their energies agreed within 0.13 meV per atom in nine of ten, but about one magnetic run in fifty ended in another state."}, "notes": ["A learned potential took the relaxation's first steps, and DFT finished it. No distortion of lower symmetry was looked for, except any that an order of spins or orbitals brings, so the crystal may be unstable against one.", "The values with spin–orbit coupling rest on a further run, with no atom moved. All the others leave it out.", "The hull is built from a list of measured and predicted phases of these elements, in the same method. Most of those were relaxed by a learned potential and then loosely by DFT, which in a few left the potential's cell as it was.", "In our tests the cohesive energies of 22 transition metals missed by 0.4 eV per atom on average, and a compound carries its elements' errors in proportion.", "The states at the Fermi level are averaged over about 0.1 eV.", "The formation energy is relative to bcc V, fcc Rh and fcc Au.", "Our list of phases has no other structure of this formula, so none was compared."], "values": {"formation_energy_eV_per_atom": -0.227, "energy_above_hull_meV_per_atom": 74, "cohesive_energy_eV_per_atom": 4.74, "band_gap_eV": 0.0, "states_at_fermi_level_per_eV_per_atom": 0.6, "unenhanced_sommerfeld_coefficient_mJ_per_K2_per_mol_of_atoms": 1.42, "density_g_per_cm3": 12.95, "volume_Å3_per_atom": 14.99, "magnetic_order": "none", "formation_energy_with_spin_orbit_eV_per_atom": -0.232, "band_gap_with_spin_orbit_eV": 0.0, "states_at_fermi_level_with_spin_orbit_per_eV_per_atom": 0.6, "dimensions_of_bonding": 3, "is_polar": false, "nearest_neighbours_Å": {"V–V": 2.42, "V–Rh": 2.56, "V–Au": 2.64}, "neighbours": {"V": "4 V (2 at 2.42 and 2 at 2.76 Å), 6 Rh (4 at 2.56 and 2 at 2.70 Å) and 1 Au at 2.64 Å", "Rh": "6 V (4 at 2.56 and 2 at 2.70 Å), 2 Rh at 2.76 Å and 5 Au (4 at 2.96 and 1 at 3.35 Å)", "Au": "1 V at 2.64 Å, 6 Au (2 at 2.76 and 4 at 2.89 Å) and 5 Rh (4 at 2.96 and 1 at 3.35 Å)"}, "lowest_mixture_of_other_formulas": [{"formula": "VAu3", "space_group": "P4/mmm", "share_of_atoms": 0.444, "formation_energy_eV_per_atom": -0.134, "structure_is_from": "Alexandria"}, {"formula": "VRh", "space_group": "Cmmm", "share_of_atoms": 0.333, "formation_energy_eV_per_atom": -0.442, "structure_is_from": "the Materials Project"}, {"formula": "VRh3", "space_group": "P6_3/mmc", "share_of_atoms": 0.222, "formation_energy_eV_per_atom": -0.424, "structure_is_from": "the Materials Project"}], "energy_above_that_mixture_meV_per_atom": 74}, "structure": {"cell": {"a": 2.761, "b": 16.605, "c": 3.924}, "sites": [["V", "4c", 0, 0.0429, 0.25], ["Rh", "4c", 0, 0.4031, 0.25], ["Au", "4c", 0, 0.2017, 0.25]], "relaxed_in": "r²SCAN", "before_relaxation": {"source": "a calculated one from the Alexandria database", "space_group": "Cmcm", "cell": {"a": 2.797, "b": 16.656, "c": 3.961}, "sites": [["V", "4c", 0, 0.0431, 0.25], ["Rh", "4c", 0, 0.4029, 0.25], ["Au", "4c", 0, 0.2022, 0.25]]}}, "notes_on_the_results": {"notes": ["The VRh₃ in the mixture lies 9 meV per atom below a measured form, which is in space group Pm-3m (COD 1523066).", "No lower state came from starting with parallel or opposed spins."]}, "run_times": {"relaxation_and_ground_state": ["The learned potential PET-OMat, first guess at the structure, which DFT may not use (6 atoms): 6 s on 4 vCPUs (AMD EPYC).", "r²SCAN single point, 8 runs (6 atoms): from 9 s (450 k-points, light settings) to 33 s (450 k-points, spin-polarised, light settings) on 4 vCPUs (AMD EPYC), summing to 2.2 min.", "r²SCAN single point, 4 runs (12 atoms, 240 k-points, spin-polarised, light settings): 14 to 18 s each on 16 vCPUs (AMD EPYC), summing to 65 s.", "r²SCAN relaxation (6 atoms, 450 k-points, 7 steps): 30 s on 4 vCPUs (AMD EPYC).", "r²SCAN relaxation (6 atoms, 1,188 k-points, 5 steps): 18 s on 16 vCPUs (AMD EPYC).", "r²SCAN single point with band energies (6 atoms, 560 k-points, bands at 401 k-points): 8 s on 16 vCPUs (AMD EPYC).", "r²SCAN single point with density of states (6 atoms, 288 k-points, 2,304-point k-mesh for the density of states): 16 s on 4 vCPUs (AMD EPYC).", "r²SCAN+SOC single point with density of states (6 atoms, 288 k-points, 2,304-point k-mesh for the density of states): 20 s on 16 vCPUs (AMD EPYC).", "Together these used 42 vCPU-minutes."]}}